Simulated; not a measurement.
{"formula": "Sr2GaSn", "space_group": "P2_1/m", "property": "electric field gradients and quadrupole couplings", "method": {"name": "r²SCAN", "program": "dft", "known_error": "In our tests on 74 crystals, 83 quadrupole couplings of various elements lay typically 10% from the measured ones, and within 25% four times in five, though small ones can be far off."}, "notes": ["The gradients are for atoms at rest. Vzz is the tensor's principal value of largest size. A coupling is the size of eQVzz/h, for the isotope's tabulated quadrupole moment Q (Stone, IAEA, INDC(NDS)-0833, 2021). A site's number counts its element's sites in the structure's order.", "Spin–orbit coupling is left out, which can move the gradients at and beside Sn. In our tests it moved some heavy elements' by next to nothing, and Bi's in Bi₂Se₃ by over half."], "caution": "Some of these results are doubtful; see the notes after them.", "structure": {"cell": {"a": 6.513, "b": 4.482, "c": 9.481, "beta": 107.49}, "sites": [["Sr", "2e", 0.2045, 0.25, 0.4264], ["Sr", "2e", 0.7146, 0.25, 0.9339], ["Ga", "2e", 0.143, 0.25, 0.7862], ["Sn", "2e", 0.6469, 0.25, 0.2836]], "relaxed_in": "r²SCAN", "starting_structure": "a calculated one from the Alexandria database"}, "values": {"sites": {"Sr1": {"Vzz_1e21_V_per_m2": 1.17, "asymmetry": 0.8, "isotope": "87Sr", "quadrupole_coupling_size_MHz": 8.6, "highest_NQR_line_MHz": 1.36}, "Sr2": {"Vzz_1e21_V_per_m2": 1.18, "asymmetry": 0.66, "isotope": "87Sr", "quadrupole_coupling_size_MHz": 8.7, "highest_NQR_line_MHz": 1.4}, "Ga": {"Vzz_1e21_V_per_m2": 1.92, "asymmetry": 0.51, "Vzz_axis": "along b", "isotope": "69Ga", "quadrupole_coupling_size_MHz": 7.95, "highest_NQR_line_MHz": 4.14}, "Sn": {"Vzz_1e21_V_per_m2": 5.75, "asymmetry": 0.35}}}, "ground_state": {"method": "r²SCAN", "program": "dft", "energy_above_hull_meV_per_atom": 38, "magnetic_order": "none"}, "notes_on_the_results": {"notes": ["By Löwdin's projections, Ga's p orbital along the axis of Vzz holds 0.68 electrons, and the two across it 0.85 each on average. These counts move charge from anions to cations, so they compare only between sites with like neighbours, and to about 0.03 electron. In our tests an imbalance of under 0.2 electron followed the gradient poorly.", "At Sr1, Sr2 and Sn, a coarser mesh of k-points may change the gradient by up to a quarter, or by 0.04 × 10²¹ V/m² where it is small.", "Where the asymmetry is near 1, Vzz's sign and axis say little.", "The remaining notes are on the crystal's structure and ground state.", "Another structure of this formula, one built by analogy with a form of Sr₂GaSi, in space group Amm2, lies 6 meV per atom below the crystal."]}, "run_times": {"this_property": ["r²SCAN single point with electric field gradients, 2 runs (8 atoms): 16 s (700 k-points) and 29 s (1,540 k-points) on 16 vCPUs.", "r²SCAN single point (8 atoms, 336 k-points): 13 s on 16 vCPUs (AMD EPYC).", "Together these used 15 vCPU-minutes."]}}